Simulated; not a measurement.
{"formula": "SrCa6Ni2", "space_group": "Immm", "property": "electric field gradients and quadrupole couplings", "method": {"name": "r²SCAN", "program": "our DFT code", "known_error": "In our tests on 74 crystals, 83 quadrupole couplings of various elements lay typically 10% from the measured ones, and within 25% four times in five, though small ones can be far off."}, "notes": ["The gradients are for atoms at rest. Vzz is the tensor's principal value of largest size. A coupling is the size of eQVzz/h, for the isotope's tabulated quadrupole moment Q (Stone, IAEA, INDC(NDS)-0833, 2021). A site's number counts its element's sites in the structure's order."], "caution": "Some of these results are doubtful; see the notes after them.", "values": {"sites": {"Sr1": {"Vzz_1e21_V_per_m2": 1.45, "asymmetry": 0.68, "isotope": "87Sr", "quadrupole_coupling_size_MHz": 10.7, "highest_NQR_line_MHz": 1.71}, "Sr2": {"Vzz_1e21_V_per_m2": 3.31, "asymmetry": 0.22, "isotope": "87Sr", "quadrupole_coupling_size_MHz": 24.4, "highest_NQR_line_MHz": 4.06}, "Ca1": {"Vzz_1e21_V_per_m2": -1.36, "asymmetry": 0.37, "Vzz_axis": "towards a neighbouring Ni", "isotope": "43Ca", "quadrupole_coupling_size_MHz": 1.34, "highest_NQR_line_MHz": 0.284}, "Ca2": {"Vzz_1e21_V_per_m2": -2.49, "asymmetry": 0.29, "Vzz_axis": "at 22° to its shortest bond (to Ni)", "isotope": "43Ca", "quadrupole_coupling_size_MHz": 2.46, "highest_NQR_line_MHz": 0.522}, "Ca3": {"Vzz_1e21_V_per_m2": -2.2, "asymmetry": 0.89, "Vzz_axis": "at 82° to its shortest bond (to Ni)", "isotope": "43Ca", "quadrupole_coupling_size_MHz": 2.17, "highest_NQR_line_MHz": 0.426}, "Ni1": {"Vzz_1e21_V_per_m2": 0.71, "asymmetry": 0.95, "isotope": "61Ni", "quadrupole_coupling_size_MHz": 2.77, "highest_NQR_line_MHz": 1.58}, "Ni2": {"Vzz_1e21_V_per_m2": 2.3, "asymmetry": 0.25, "isotope": "61Ni", "quadrupole_coupling_size_MHz": 9.02, "highest_NQR_line_MHz": 4.55}}}, "structure": {"cell": {"a": 10.462, "b": 10.546, "c": 10.962}, "sites": [["Sr", "2a", 0, 0, 0], ["Sr", "2d", 0.5, 0, 0.5], ["Ca", "8l", 0, 0.221, 0.2437], ["Ca", "8m", 0.3089, 0, 0.178], ["Ca", "8n", 0.3125, 0.3181, 0], ["Ni", "4h", 0, 0.391, 0.5], ["Ni", "4i", 0, 0, 0.3944]], "relaxed_in": "r²SCAN", "starting_structure": "a calculated one from the Alexandria database"}, "ground_state": {"method": "r²SCAN", "program": "our DFT code", "energy_above_hull_meV_per_atom": 106, "magnetic_order": "none"}, "notes_on_the_results": {"notes": ["The gradient at Ni1 and Ni2 is less sure than the known error says. In our repeats of gradients over 0.3 × 10²¹ V/m² that passed our other checks, our DFT code's and VASP's sizes differed by over a quarter at 17 of 48 sites of Ni and 12 of 44 of Ir, against 4% of all others.", "At Sr1, Sr2, Ni1 and Ni2, a coarser mesh of k-points may change the gradient by up to a quarter, or by 0.04 × 10²¹ V/m² where it is small.", "Where the asymmetry is near 1, Vzz's sign and axis say little."]}, "run_times": {"this_property": ["Our DFT code, r²SCAN single point with electric field gradients, 2 runs (18 atoms): 20 s (192 k-points) and 40 s (288 k-points) on 16 vCPUs (Intel Xeon)."]}}